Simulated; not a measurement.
{"formula": "Cu2MgSiS4", "space_group": "Pmn2_1", "property": "each d shell's own U and V, and the gap and moments with them", "method": {"name": "linear response for U and V, starting from the crystal as relaxed in r²SCAN", "program": "dft", "settings": {"element": "Cu"}, "run_in": "PBEsol+U+V", "as_run": ["Linear response in the DFT code, in PBEsol, gives this crystal no U. Cu has a full d shell, with every orbital at least 97% filled, and a full shell barely responds to a shift of its levels, so that a U from it would mean nothing."], "in_general": "U, the repulsion within a d shell, and V, that with the ligands' p shells, come from their occupations' response to shifted levels, self-consistently in PBEsol, on the ground state's structure and magnetic order. A U belongs to its functional and orbitals, here the 2+ ions'. Gaps missed measured ones by 0.7 eV on average. A 3d oxide's valence top can be falsely O p, as in LiCoO₂. The DFT code calculates the states, their responses and each U and V. Our own scripts take means, gaps and orbitals' shares from its outputs, and the middle of any V that it gives only as a range."}, "values": {"mean_U_by_linear_response_in_eV": null, "mean_V_to_the_ligands_by_linear_response_in_eV": null, "band_gap_by_PBEsol+U+V_in_eV": null, "largest_moment_of_an_atom_by_PBEsol+U+V_in_μB": null, "d_share_of_the_valence-band_top_by_PBEsol+U+V_in_%": null}, "structure": {"cell": {"a": 7.543, "b": 6.406, "c": 6.17}, "sites": [["Cu", "4b", 0.2479, 0.1766, 0], ["Mg", "2a", 0, 0.3439, 0.4897], ["Si", "2a", 0, 0.678, 0.9919], ["S", "2a", 0, 0.3587, 0.889], ["S", "2a", 0, 0.6953, 0.3389], ["S", "4b", 0.2284, 0.8379, 0.8691]], "relaxed_in": "r²SCAN", "starting_structure": "a measured one from the Crystallography Open Database"}, "notes_on_the_results": {"notes": ["Linear response in the DFT code, in PBEsol, gives this crystal no U. Cu has a full d shell, with every orbital at least 97% filled, and a full shell barely responds to a shift of its levels, so that a U from it would mean nothing."]}, "run_times": {"this_calculation": ["PBEsol+U+V ground state (16 atoms, 2×2×2 k-mesh): 4 s on 16 vCPUs (Intel Xeon)."]}}